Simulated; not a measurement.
{"formula": "AgCuAl2O4", "space_group": "P-6m2", "property": "self-trapping of a carrier as a small polaron", "of": {"carrier": "electron"}, "method": {"name": "r²SCAN supercell at one k-point, searched from several distortions in PBEsol, with the carrier's self-interaction avoided by taking its energy from an orbital of the distorted, neutral cell and its forces from a run with a twentieth of it, and corrected for the cell's size", "program": "VASP 6.6.1, with our DFT code for the permittivities, and pydefect 0.10.1 for the correction", "known_error": "In 34 cases in oxides and halides, of which only three were free holes, it agreed with measurement on whether a carrier traps itself."}, "notes": ["A starting distortion around a single atom was calculated for Ag, and for no other element.", "Only a few of the crystal's bonds and sites were distorted, so a trap elsewhere isn't ruled out.", "The remaining notes are on the crystal's structure and ground state.", "r²SCAN binds monovalent Cu in oxides too weakly against divalent Cu and the metal, by about 0.1 eV for each Cu atom in our test against measurement. So it makes Cu₂O unstable against CuO and Cu, though the real one is stable.", "r²SCAN puts Cu's and Ag's filled d levels too high, so such a compound's gap is typically 0.8 to 1.5 eV too narrow, and can close."], "caution": "Some of these results are doubtful; see the notes after them.", "structure": {"cell": {"a": 2.864, "c": 11.775}, "sites": [["Ag", "1a", 0, 0, 0], ["Cu", "1d", "1/3", "2/3", 0.5], ["Al", "2i", "2/3", "1/3", 0.2606], ["O", "2g", 0, 0, 0.1794], ["O", "2h", "1/3", "2/3", 0.3421]], "relaxed_in": "r²SCAN", "starting_structure": "a calculated one from the Open Quantum Materials Database"}, "values": {"trapping_energy_eV": 0.0}, "ground_state": {"method": "r²SCAN", "program": "our DFT code", "energy_above_hull_meV_per_atom": 27, "magnetic_order": "none"}, "notes_on_the_results": {"notes": ["The supercell has 96 atoms, and its images lie 9.9 Å apart. In that cell, at one mean-value k-point, away from Γ, VASP relaxed two starting distortions with PBEsol, in which none bound the electron, and then the likeliest of them with r²SCAN. In r²SCAN, at that k-point, the undistorted cell's lowest empty orbital is 52% on Ag, 38% on O and 7% on Cu, counting only what lies within spheres about the atoms, which would miss much of it if it is s-like.", "No self-trapped electron was found. Held on a single Ag (one with 2 O neighbours), it costs 0.03 eV more than a free electron at the conduction-band bottom, and is on the verge of spreading out. So the trapping energy is given as 0, though that cost is within this method's error. A large polaron, wider than the cell, isn't ruled out."]}, "run_times": {"this_property": ["Our DFT code, r²SCAN single point (8 atoms, 128 k-points): 7 s on 4 vCPUs (AMD EPYC).", "Our DFT code, r²SCAN DFPT Γ-point phonons, permittivity and Born charges with their ground state (8 atoms, 300 k-points, further k-points of its own for the field's response): 18 s on 16 vCPUs (AMD EPYC).", "pydefect, finite-size charge corrections, 2 runs: 3 to 4 s each on 4 vCPUs (AMD EPYC)."]}}